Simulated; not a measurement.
{"material": "amorphous SiO₂/largely crystalline HfO₂ with an oxide layer of 75% Lu and 25% Pm", "family": "dipole layers between amorphous silica and largely crystalline hafnia", "design": {"dopant": "Pm", "codopant": "Lu", "share": 75}, "added_cations_1e14_per_cm2": {"Lu": 5.44, "Pm": 1.81}, "method": "Learned potentials made this structure. NEP89 quenched the two films, and PET-MAD relaxed them, and then, with every mass set to 25 u, melted the middle of the stack at 5000 K, held it at 3200 K for 4.5 ps, cooled it to 1400 K in 9 ps and then to 100 K, and relaxed it. r²SCAN in our DFT code at 500 eV (PAW, Γ point, dipole correction) then relaxed it for up to 12 steps, towards 0.12 eV/Å. Atoms tagged 0 stayed where the potentials put them, and those tagged 2 moved as one body. The undoped stacks' and crystalline oxides' values were calculated beforehand in our DFT code, with the same PAW files. A threshold shift is the vacuum step of a blank, which is the same stack with a layer of HfO₂, less this stack's. The learned potential is poor for open 4f shells, so it melted La in place of Pm, and only the DFT relaxation tells the two apart. There Pm is trivalent, with its 4f electrons held in the core, so their levels are left out of the gap.", "check_against_measurements": "This method missed its check: for six elements, differences between mean shifts were 0.32 V off, where 0.25 was allowed and predicting no change gives 0.44. That supports a large change's direction, and not its size. The other quantities are unchecked. No measured shift was compared for Lu. No measured shift was compared for Pm.", "limits": "There is no silicon channel, gate metal or fixed charge, and the layer was put at the interface by hand. The potentials have no explicit long-range electrostatics. PET-MAD's energies favour large dipoles more than r²SCAN's do, so it probably exaggerates differences between layers. The slab's free faces can set its gap. The melt's height is fixed by an assumed volume for each oxide, which the added thickness mostly repeats.", "note": "This is one small glass. Its step scatters from glass to glass by 0.6 to 1.2 V, depending on the layer, so only the mean of many is a prediction. A state's shares are as our DFT code divides it among the atoms, and another division would give other shares.", "caution": "Some of these results are doubtful; see the notes after them.", "zero_of_the_shifts": "The blank only adds HfO₂ to HfO₂, which should shift nothing, yet its vacuum step lies 0.26 ± 0.05 V from that of the stack with no layer, for an unknown cause. So the zero of these shifts is unsure by about that much, and those from the blank were mostly more negative than the measured ones.", "threshold_shift_of_all_cells_V": {"mean": -0.288, "standard_error": 0.068, "cells": 128, "mean_from_the_stack_with_no_layer": -0.024}, "r2SCAN": {"vacuum_step_hafnia_less_silica_eV": -1.071, "slab_gap_eV": 3.917, "highest_filled_state_shares": {"O": 0.95, "Si": 0.0, "Hf": 0.05, "Lu": 0.0, "Pm": 0.0}, "lowest_empty_state_shares": {"O": 0.45, "Si": 0.0, "Hf": 0.53, "Lu": 0.01, "Pm": 0.0}, "threshold_shift_V": -0.422, "largest_force_left_eV_per_angstrom": 0.074, "dopants": {"Lu": {"effective_coordination_number": 5.4, "oxygen_bond_angstrom": 2.228, "share_of_its_oxygens_on_Si": 0.65, "share_of_its_oxygens_on_Hf": 0.38}, "Pm": {"effective_coordination_number": 6.24, "oxygen_bond_angstrom": 2.426, "share_of_its_oxygens_on_Si": 0.64, "share_of_its_oxygens_on_Hf": 0.36}}, "Si_O_Si_bridges": 39, "oxygens_on_one_Si": 18, "O_O_bonds": 0}, "HSE06_on_that_structure": {"vacuum_step_hafnia_less_silica_eV": -1.208, "slab_gap_eV": 4.968}, "structure_from_the_learned_potentials": {"cell_angstrom": [10.5, 10.5, 29.0], "elements": "O Si Si O O Si Si O O Si O O Si O O O O O Si O O O O O O O O O Si O O Si O O O Si Si O O O Si O O O Si O O Si O O Si Si Si O Si O O O O Si O O Si Si Si O Si Si O O O O Hf Hf O Hf Hf O O O Hf Hf O O O O O O O O O O Hf O O O Hf Hf Hf O O O O O O Hf O Hf O O O O O O O O O Hf Hf Hf O O O Hf O O O Hf O O Hf Hf Hf O O Hf O O Hf O O Hf O Hf O O Lu O O O O Lu O Pm O O Lu O O Lu Lu Pm Lu O", "tags": "10001011111010010011000010101010111011110000100001011100011010100010011012111211221212221212222112122111222112121122222121111112121121222211112211111111111111111111", "positions_angstrom": [[10.306, 0.115, 9.9], [2.773, 7.508, 6.058], [5.548, 6.995, 6.862], [3.584, 1.217, 7.803], [10.442, 7.531, 12.716], [3.217, 6.475, 8.568], [10.237, 4.497, 10.429], [0.804, 9.846, 12.383], [4.172, 10.479, 10.166], [4.535, 0.007, 11.767], [7.734, 2.618, 9.172], [2.497, 7.604, 7.657], [9.338, 1.895, 15.225], [8.548, 8.969, 5.9], [0.393, 4.509, 6.636], [8.68, 9.101, 11.695], [6.854, 7.806, 7.374], [10.115, 5.268, 8.999], [3.928, 1.382, 9.368], [7.072, 6.4, 12.309], [9.142, 8.653, 8.47], [6.147, 5.694, 6.1], [2.276, 0.732, 5.67], [8.913, 0.657, 7.437], [3.581, 4.258, 11.64], [10.33, 0.14, 5.292], [8.975, 8.322, 15.709], [8.212, 4.478, 7.343], [10.374, 8.751, 11.595], [4.796, 1.503, 5.52], [9.002, 4.8, 11.501], [2.027, 4.667, 6.59], [3.059, 6.531, 10.154], [8.342, 1.206, 12.031], [5.208, 2.29, 9.809], [0.05, 9.358, 8.89], [6.288, 3.378, 9.336], [3.713, 9.516, 12.672], [4.253, 1.628, 12.303], [6.681, 8.852, 14.374], [6.69, 4.342, 6.801], [7.545, 0.778, 5.176], [4.416, 7.71, 5.905], [2.776, 3.269, 6.18], [7.714, 10.426, 11.29], [5.593, 3.934, 7.943], [2.401, 5.958, 5.622], [9.656, 5.201, 7.452], [9.346, 6.672, 6.841], [6.665, 3.952, 12.855], [8.824, 0.057, 5.905], [3.056, 2.645, 11.703], [5.71, 7.904, 15.293], [0.492, 8.274, 10.126], [1.202, 10.078, 5.998], [2.55, 5.073, 8.078], [4.798, 6.534, 8.222], [10.431, 2.957, 10.304], [2.728, 2.127, 10.188], [6.364, 1.635, 5.933], [6.571, 4.602, 10.341], [6.475, 1.238, 7.516], [7.373, 4.941, 11.731], [3.366, 1.736, 6.287], [7.773, 1.135, 8.499], [0.888, 9.844, 7.588], [2.605, 5.624, 11.39], [8.456, 7.984, 7.166], [6.737, 3.186, 5.688], [2.878, 6.473, 12.732], [7.492, 0.067, 9.687], [1.851, 8.677, 5.404], [3.343, 2.642, 19.786], [4.547, 2.144, 23.398], [1.719, 2.605, 12.542], [8.24, 9.194, 19.59], [1.028, 4.772, 18.833], [2.796, 0.996, 23.822], [8.854, 2.441, 18.999], [6.923, 5.075, 17.787], [2.794, 10.061, 22.295], [6.299, 10.06, 22.293], [8.518, 0.527, 14.847], [4.546, 3.397, 21.816], [6.224, 8.321, 16.793], [6.298, 8.687, 23.763], [9.797, 8.686, 23.774], [8.057, 8.649, 21.811], [10.148, 2.465, 13.96], [2.794, 6.248, 23.823], [6.309, 9.656, 20.074], [4.546, 0.672, 22.007], [9.794, 4.806, 22.299], [8.046, 5.925, 22.003], [6.297, 0.995, 23.821], [2.81, 4.644, 20.028], [4.282, 0.53, 17.1], [4.546, 7.394, 23.395], [5.168, 5.315, 18.75], [1.038, 8.648, 21.811], [8.049, 3.399, 21.814], [4.077, 8.012, 15.165], [4.172, 5.736, 16.917], [4.277, 0.922, 19.045], [1.045, 0.676, 22.006], [2.793, 4.808, 22.301], [4.545, 5.922, 22.008], [10.331, 1.21, 18.409], [1.72, 4.548, 16.982], [6.298, 3.436, 23.769], [2.644, 9.581, 20.222], [8.048, 0.675, 22.003], [1.453, 2.512, 19.027], [9.875, 10.153, 20.186], [1.045, 3.397, 21.819], [2.792, 8.688, 23.763], [6.296, 6.247, 23.822], [8.048, 2.142, 23.396], [6.296, 4.809, 22.298], [7.648, 9.728, 16.16], [4.547, 8.647, 21.811], [4.339, 3.465, 18.295], [4.511, 7.155, 19.163], [3.48, 3.807, 16.23], [8.396, 10.314, 17.958], [9.204, 5.765, 14.916], [3.649, 9.175, 17.643], [8.048, 7.394, 23.394], [9.968, 4.861, 20.209], [9.792, 3.434, 23.773], [0.872, 8.67, 19.543], [3.024, 7.365, 16.911], [1.043, 7.396, 23.395], [0.875, 9.968, 18.132], [9.793, 6.243, 23.823], [9.796, 10.056, 22.296], [9.796, 0.991, 23.824], [1.044, 5.923, 22.007], [4.45, 9.043, 19.645], [6.43, 4.72, 20.185], [5.949, 0.589, 16.077], [8.318, 4.272, 19.261], [2.796, 3.437, 23.774], [1.045, 2.142, 23.401], [1.491, 6.949, 18.44], [9.475, 7.812, 18.938], [7.386, 4.816, 15.759], [3.163, 1.826, 16.255], [8.063, 2.883, 15.468], [2.926, 4.439, 14.449], [1.048, 5.146, 11.292], [8.4, 7.488, 13.642], [10.257, 1.712, 16.538], [0.682, 4.5, 13.864], [5.369, 3.745, 15.193], [6.135, 6.383, 14.85], [2.18, 8.352, 13.537], [1.514, 7.437, 15.612], [9.654, 5.043, 17.787], [0.019, 1.379, 11.66], [4.839, 5.117, 13.597], [6.527, 1.793, 13.923], [10.131, 6.903, 16.705], [6.176, 10.357, 11.951]]}, "structure_after_r2SCAN": {"cell_angstrom": [10.5, 10.5, 29.0], "elements": "O Si Si O O Si Si O O Si O O Si O O O O O Si O O O O O O O O O Si O O Si O O O Si Si O O O Si O O O Si O O Si O O Si Si Si O Si O O O O Si O O Si Si Si O Si Si O O O O Hf Hf O Hf Hf O O O Hf Hf O O O O O O O O O O Hf O O O Hf Hf Hf O O O O O O Hf O Hf O O O O O O O O O Hf Hf Hf O O O Hf O O O Hf O O Hf Hf Hf O O Hf O O Hf O O Hf O Hf O O Lu O O O O Lu O Pm O O Lu O O Lu Lu Pm Lu O", "tags": "10001011111010010011000010101010111011110000100001011100011010100010011012111211221212221212222112122111222112121122222121111112121121222211112211111111111111111111", "positions_angstrom": [[10.225, -0.003, 10.031], [2.773, 7.508, 6.058], [5.548, 6.995, 6.862], [3.584, 1.217, 7.803], [10.491, 7.703, 12.513], [3.217, 6.475, 8.568], [10.244, 4.487, 10.409], [0.808, 10.007, 12.33], [4.14, 10.464, 10.147], [4.488, 0.008, 11.747], [7.746, 2.618, 9.153], [2.497, 7.604, 7.657], [9.228, 1.787, 14.943], [8.548, 8.969, 5.9], [0.393, 4.509, 6.636], [8.65, 9.202, 11.663], [6.854, 7.806, 7.374], [10.115, 5.268, 8.999], [3.925, 1.375, 9.361], [7.069, 6.465, 12.132], [9.142, 8.653, 8.47], [6.147, 5.694, 6.1], [2.276, 0.732, 5.67], [8.913, 0.657, 7.437], [3.576, 4.255, 11.532], [10.33, 0.14, 5.292], [8.898, 8.304, 15.419], [8.212, 4.478, 7.343], [10.391, 8.987, 11.421], [4.796, 1.503, 5.52], [9.006, 4.803, 11.454], [2.027, 4.667, 6.59], [3.035, 6.546, 10.139], [8.217, 1.342, 11.883], [5.224, 2.256, 9.798], [0.05, 9.358, 8.89], [6.288, 3.356, 9.323], [3.671, 9.534, 12.662], [4.229, 1.643, 12.266], [6.596, 8.705, 14.139], [6.69, 4.342, 6.801], [7.545, 0.778, 5.176], [4.416, 7.71, 5.905], [2.776, 3.269, 6.18], [7.65, 10.486, 11.248], [5.593, 3.934, 7.943], [2.401, 5.958, 5.622], [9.656, 5.201, 7.452], [9.346, 6.672, 6.841], [6.765, 4.057, 12.902], [8.824, 0.057, 5.905], [3.029, 2.66, 11.661], [5.659, 7.795, 15.116], [0.598, 8.303, 10.05], [1.202, 10.078, 5.998], [2.55, 5.073, 8.078], [4.798, 6.534, 8.222], [10.448, 2.949, 10.247], [2.72, 2.131, 10.15], [6.364, 1.635, 5.933], [6.549, 4.56, 10.346], [6.475, 1.238, 7.516], [7.388, 4.973, 11.686], [3.366, 1.736, 6.287], [7.773, 1.135, 8.499], [0.888, 9.844, 7.588], [2.585, 5.613, 11.352], [8.456, 7.984, 7.166], [6.737, 3.186, 5.688], [2.886, 6.481, 12.66], [7.442, 0.046, 9.642], [1.851, 8.677, 5.404], [3.168, 2.407, 19.362], [4.293, 1.915, 22.929], [1.697, 2.627, 12.505], [7.976, 8.965, 19.121], [0.779, 4.422, 18.339], [2.542, 0.766, 23.353], [8.738, 2.275, 18.549], [6.684, 4.938, 17.399], [2.54, 9.832, 21.826], [6.045, 9.83, 21.824], [8.421, 0.459, 14.429], [4.293, 3.168, 21.347], [6.11, 8.371, 16.6], [6.045, 8.458, 23.294], [9.543, 8.457, 23.305], [7.804, 8.42, 21.342], [10.026, 2.507, 13.753], [2.541, 6.019, 23.354], [6.071, 9.461, 19.646], [4.293, 0.443, 21.538], [9.54, 4.577, 21.83], [7.792, 5.695, 21.534], [6.044, 0.766, 23.352], [2.557, 4.4, 19.548], [4.186, 0.332, 16.638], [4.292, 7.165, 22.926], [4.934, 5.131, 18.332], [0.785, 8.419, 21.342], [7.795, 3.17, 21.345], [4.033, 7.812, 14.938], [3.914, 5.484, 16.548], [4.112, 0.713, 18.595], [0.792, 0.446, 21.537], [2.539, 4.578, 21.832], [4.291, 5.692, 21.539], [10.137, 0.918, 18.048], [1.416, 4.225, 16.453], [6.044, 3.207, 23.3], [2.393, 9.38, 19.762], [7.795, 0.446, 21.534], [1.275, 2.258, 18.604], [9.637, 9.888, 19.746], [0.792, 3.168, 21.35], [2.538, 8.458, 23.294], [6.042, 6.017, 23.352], [7.795, 1.913, 22.927], [6.042, 4.579, 21.829], [7.547, 9.722, 15.77], [4.294, 8.418, 21.342], [4.161, 3.247, 17.89], [4.206, 6.995, 18.649], [3.346, 3.543, 15.856], [8.232, 10.218, 17.608], [9.237, 5.748, 14.578], [3.428, 9.047, 17.209], [7.794, 7.165, 22.925], [9.736, 4.663, 19.72], [9.538, 3.205, 23.304], [0.634, 8.388, 19.136], [2.885, 7.176, 16.606], [0.789, 7.166, 22.926], [0.626, 9.637, 17.692], [9.539, 6.014, 23.354], [9.543, 9.827, 21.827], [9.542, 0.762, 23.355], [0.79, 5.694, 21.538], [4.21, 8.9, 19.171], [6.177, 4.482, 19.753], [5.856, 0.541, 15.63], [8.074, 4.066, 18.808], [2.542, 3.208, 23.305], [0.792, 1.912, 22.932], [1.263, 6.683, 18.036], [9.218, 7.578, 18.502], [7.503, 4.726, 15.453], [3.01, 1.561, 15.81], [7.949, 2.714, 15.316], [2.858, 4.4, 14.176], [1.031, 5.133, 11.297], [8.456, 7.537, 13.367], [10.173, 1.429, 16.186], [0.646, 4.478, 13.829], [5.211, 3.553, 14.917], [6.116, 6.269, 14.8], [2.055, 8.341, 13.38], [1.388, 7.289, 15.302], [9.343, 4.856, 17.272], [-0.043, 1.487, 11.731], [4.772, 5.148, 13.506], [6.438, 1.846, 13.69], [10.004, 6.836, 16.401], [6.13, 10.395, 11.939]]}, "notes_on_the_results": {"known_limit": "Where our DFT code holds a lanthanide's 4f shell in the core, it uses pslibrary's PAW files with an added f projector. That projector was set by agreement with VASP, so a repeat in VASP isn't wholly independent. "}, "run_times": ["melt and quench of 2 cells with the learned potential PET-MAD, 64 runs (164 atoms): 2,552 to 5,030 s each on 4 vCPUs (AMD EPYC, Intel Xeon).", "r²SCAN relaxation in our DFT code, 128 runs (164 atoms): 147 to 1,136 s each on 16 vCPUs (AMD EPYC, Intel Xeon).", "HSE06 single point in our DFT code, 4 runs (164 atoms): 464 to 1,301 s each on 16 vCPUs (AMD EPYC, Intel Xeon)."]}